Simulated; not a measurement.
{"formula": "Na3Cr2TiS6", "space_group": "C2/m", "property": "magnetic ground state among collinear orders", "method": {"name": "r²SCAN", "program": "dft", "known_error": "On insulators without a U in our tests, it told rightly whether a magnet has a net moment or is an antiferromagnet in 124 of 135, missed measured ordered moments by 0.4 μB on average, and gave an order to 9 of 22 that really have none. Its competing phases and elements may have used any of our builds. Put on one zero, their energies agreed within 0.13 meV per atom in nine of ten, but about one magnetic run in fifty ended in another state."}, "notes": ["The moments are spins alone, and a site's is that within a sphere whose radius is about 0.4 of its atom's shortest bond.", "A label such as S2 counts that element's sites, in the structure's order."], "caution": "Some of these results are doubtful; see the notes after them.", "structure": {"cell": {"a": 6.204, "b": 10.771, "c": 6.825, "beta": 107.57}, "sites": [["Na", "2a", 0, 0, 0], ["Na", "4g", 0, 0.335, 0], ["Cr", "4h", 0, 0.1681, 0.5], ["Ti", "2d", 0, 0.5, 0.5], ["S", "4i", 0.2277, 0, 0.7039], ["S", "8j", 0.2396, 0.3289, 0.7053]], "relaxed_in": "r²SCAN", "starting_structure": "a calculated one from the Alexandria database"}, "values": {"magnetic_order": "antiferromagnetic", "kind_of_order_is_decided_in_this_method": false, "net_moment_μB_per_formula_unit": 0.0, "site_moments_μB": {"Cr": [2.75, -2.75], "Ti": [0.72, -0.72], "S2": [0.03, -0.03]}, "list_of_orders": [{"order": "parallel spins", "energy_meV_per_magnetic_atom": 0}, {"order": "spins opposed in none of the Cr–Ti pairs at 3.58 Å, half at 6.80 Å and half of the Cr–Cr pairs at 6.81 Å", "energy_meV_per_magnetic_atom": 0.1}, {"order": "spins opposed in none of the Cr–Ti pairs at 3.58 Å, all at 6.80 Å and all of the Cr–Cr pairs at 6.81 Å", "energy_meV_per_magnetic_atom": 0.2}, {"order": "the ground state's order (spins opposed in all of the Cr–Ti pairs at 3.58 Å, none at 6.80 Å and all of the Cr–Cr pairs at 6.81 Å)", "energy_meV_per_magnetic_atom": 5.8}, {"order": "Cr opposed to Ti (spins opposed in all of the Cr–Ti pairs at 3.58 Å, all at 6.80 Å and none of the Cr–Cr pairs at 6.81 Å)", "energy_meV_per_magnetic_atom": 6.1}]}, "ground_state": {"method": "r²SCAN", "program": "dft", "energy_above_hull_meV_per_atom": 17}, "notes_on_the_results": {"notes": ["By their coarse meshes of k-points, the list's energies can be several meV off.", "The magnetic order is undecided, since the lowest states are too close to rank with confidence. One of them has a net moment of 5.0 μB per formula unit, and the values are for another. Spins are opposed in all of the Cr–Ti pairs at 3.57 Å and in all at 3.59 Å.", "This is the lowest state found from 21 collinear starts. The list's distances and energies, per Cr or Ti atom, are from rougher runs with fewer k-points, on the structure relaxed from parallel spins. With the two compared states relaxed and with the full k-points, this state lies 2.4 meV per Cr or Ti atom below parallel spins. The gap depends on the order: in r²SCAN and on the same k-points, another state, with a net moment of 5.0 μB per formula unit, has a gap that is 0.14 eV narrower. The list leaves out further states, from +3.2 up.", "Without a U, the gap in r²SCAN of a compound with moments on an open d shell can be several times too narrow."]}}